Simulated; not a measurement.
{"formula": "Sr6Y2Ga4O15", "space_group": "C2", "property": "point defect", "of": {"defect": "Zr on Y's site"}, "method": {"name": "DD-RSH-CAM supercell at one k-point, with the atoms held where r²SCAN left them after a search in PBEsol, and corrected for its size", "program": "VASP 6.6.1, with our DFT code for the band gap and the permittivities, and pydefect 0.10.1 for the correction", "known_error": "Seventeen donors' levels were 0.19 eV from measured ones on average, but the six deeper than 0.1 eV were 0.4 off and the worst 1.7."}, "notes": ["Charges from +1 to −1 were calculated, in a supercell of 81 atoms whose images lie 9.7 Å apart. There, at one mean-value k-point, away from Γ, VASP relaxed twelve defect structures with PBEsol, and then, with r²SCAN, the best at each charge that the defect held. A relaxation stops, often at its first step in the second functional, once it is predicted to gain under 4 meV more in the first or 8 meV in the second, and that gain is counted. One that runs out of steps may have up to 50 meV left. The size correction (after Kumagai and Oba) uses a static permittivity of 14 to 26 by axis.", "VASP then ran DD-RSH-CAM on four of the defect's structures and on the perfect cell, with the atoms held. Those are the states that were stable in r²SCAN or might become so, with any other spin that lay lowest in PBEsol but that neither of the two could hold, and the hybrid hasn't tested any other charge. The valence-band top is the perfect cell's highest level, moved by r²SCAN's step from its k-point to the true top, and the gap of 6.9 eV is DD-RSH-CAM's by our DFT code. DD-RSH-CAM's share of exact exchange falls from 100% at short range to 29% at long range, which is the inverse of the crystal's electronic permittivity, and is half way between at 0.3 Å.", "Where Zr has a partly filled d or f shell, its levels are less sure, since its structures and spins come from semilocal functionals, and a hybrid too can misplace such a shell.", "Each charge's spin was chosen at a k-point that splits degenerate levels, and in PBEsol unless another came close there, so a higher one may be the true one. Only the nearest neighbours are listed, so longer bonds may be left out.", "In our tests on nine oxides of Zn, Cd or main-group metals, DD-RSH-CAM's gap was always wider than the measured one, by 0.7 eV on average. So this gap may be too wide, and levels may lie nearer one edge or both than is given.", "The remaining notes are on the crystal's structure and ground state.", "The gap in r²SCAN is typically 20 to 30% too narrow, by our tests."], "caution": "Some of these results are doubtful; see the notes after them.", "structure": {"cell": {"a": 17.705, "b": 5.808, "c": 7.825, "beta": 90.61}, "sites": [["Sr", "2a", 0, 0, 0], ["Sr", "2b", 0, 0.9406, 0.5], ["Sr", "4c", 0.1581, 0.5839, 0.97], ["Sr", "4c", 0.1764, 0.562, 0.503], ["Y", "4c", 0.1569, 0.0553, 0.2458], ["Ga", "4c", 0.0124, 0.51, 0.2348], ["Ga", "4c", 0.1898, 0.0695, 0.7585], ["O", "2a", 0, 0.5402, 0], ["O", "4c", 0.0404, 0.2116, 0.2696], ["O", "4c", 0.0738, 0.6372, 0.6862], ["O", "4c", 0.0919, 0.718, 0.2659], ["O", "4c", 0.1356, 0.0378, 0.9558], ["O", "4c", 0.1631, 0.0563, 0.5302], ["O", "4c", 0.2331, 0.3515, 0.2222], ["O", "4c", 0.2378, 0.3517, 0.7705]], "relaxed_in": "r²SCAN", "starting_structure": "a guess, made by putting other elements into another crystal's structure, and relaxing or resizing it with learned potentials"}, "values": {"host_band_gap_eV": 6.9, "stable_charges": [1, -1], "transition_levels": [{"charges": "+1/-1", "above_valence_band_eV": 5.67, "below_conduction_band_eV": 1.23}]}, "ground_state": {"method": "r²SCAN", "program": "our DFT code", "energy_above_hull_meV_per_atom": 0, "magnetic_order": "none"}, "notes_on_the_results": {"notes": ["As the Fermi level rises through the gap, the defect's charge goes from +1 to −1. (+1/−1) lies 5.67 eV above the valence-band top and 1.23 eV below the conduction-band bottom. It takes more than one electron at once (negative U), and there the charge 0 lies 0.47 eV higher.", "Counting from the valence-band top, the study from r²SCAN's energies, in HSE06's gap of 5.2 eV, has (+1/−1) at 4.28 eV. That puts (+1/−1) 0.95 eV below HSE06's conduction-band bottom.", "At a charge of +1, it has 6 O at 2.08 to 2.18 Å, where Y had 6 O at 2.20 to 2.30 Å. At a charge of −1, it has 6 O at 2.01 to 2.19 Å, where Y had 6 O at 2.20 to 2.30 Å, and one O atom has moved 1.3 Å off its site.", "At a charge of −1, DD-RSH-CAM leaves a force of 0.7 eV/Å, net of any in the perfect cell, on an atom, so that state might gain up to some tenths of an eV by relaxing."]}, "run_times": {"this_property": ["Our DFT code, r²SCAN DFPT permittivity and Born charges with their ground state (27 atoms, 24 k-points, further k-points of its own for the field's response): 45 s on 16 vCPUs (Intel Xeon).", "Our DFT code, RPA@r²SCAN dielectric matrix at one q-point with its ground state (27 atoms, 3 k-points, 1,678 empty bands, 150 eV screening cutoff): 2.6 min on 16 vCPUs (Intel Xeon).", "Our DFT code, DD-RSH-CAM single point (27 atoms, 15 k-points): 2.4 min on 16 vCPUs (Intel Xeon).", "Our DFT code, DD-RSH-CAM's screened stand-in single point with band energies (27 atoms, 15 k-points, bands at 2 k-points): 2.9 min on 16 vCPUs (Intel Xeon).", "Our DFT code, r²SCAN single point (27 atoms, 24 k-points): 29 s on 4 vCPUs (AMD EPYC).", "Our DFT code, HSE06 single point with band energies (27 atoms, 15 k-points, bands at 2 k-points): 1.8 min on 16 vCPUs (AMD EPYC).", "Our DFT code, r²SCAN single point with band energies (27 atoms, 50 k-points, bands at 4 k-points): 13 s on 16 vCPUs (AMD EPYC).", "Our DFT code, r²SCAN DFPT Γ-point phonons, permittivity and Born charges with their ground state (27 atoms, 24 k-points, further k-points of its own for the field's response): 2.1 min on 16 vCPUs (AMD EPYC).", "pydefect, finite-size charge corrections, 17 runs: 2 to 4 s each on 4 vCPUs, summing to 43 s.", "Its runs, timed or not, include those on the perfect crystal, and the semilocal search for the defect's structures."]}}